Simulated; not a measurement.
{"formula": "Na5P3O10", "space_group": "C2/c", "property": "band gap", "method": {"name": "HSE06, without phonons or spin–orbit coupling, but for the values that name the coupling", "program": "dft"}, "notes": ["Coordinates of k are in the reciprocal axes of the conventional cell.", "The remaining notes are on the crystal's structure and ground state.", "A real form can lie above another if it is made at high pressure or temperature. DFT can also misrank two forms, as r²SCAN puts rutile above anatase, and hcp Co above bcc."], "structure": {"cell": {"a": 9.645, "b": 5.332, "c": 18.49, "beta": 97.05}, "sites": [["Na", "4c", 0.25, 0.25, 0], ["Na", "8f", 0.0774, 0.2693, 0.5654], ["Na", "8f", 0.2148, 0.3228, 0.8254], ["P", "4e", 0, 0.1013, 0.25], ["P", "8f", 0.0801, 0.2268, 0.4008], ["O", "8f", 0.0496, 0.2895, 0.0638], ["O", "8f", 0.0417, 0.3028, 0.3137], ["O", "8f", 0.115, 0.0502, 0.9032], ["O", "8f", 0.1258, 0.0424, 0.7338], ["O", "8f", 0.2022, 0.3978, 0.4251]], "relaxed_in": "r²SCAN", "starting_structure": "a measured one from the Crystallography Open Database"}, "values": {"band_gap_eV": 6.57, "gap_type": "indirect", "valence_top_at": "zone-boundary point k = (0.5, 0.5, −0.5)", "conduction_bottom_at": "Γ", "least_direct_gap_eV": 6.65, "least_direct_gap_at": "Γ", "band_gap_with_spin_orbit_eV": 6.57}, "ground_state": {"method": "r²SCAN", "program": "dft", "energy_above_hull_meV_per_atom": 7, "band_gap_eV": 5.45, "magnetic_order": "none"}, "notes_on_the_results": {"notes": ["Spin–orbit coupling doesn't change the gap in r²SCAN on this structure, and so is taken not to change HSE06's.", "The remaining notes are on the crystal's structure and ground state.", "The crystal lies 7 meV per atom above another structure of this formula, a measured one (COD 2310553) in space group C2/c too but with its atoms arranged differently."], "on_the_method": {"known_error": "In our tests on 19 crystals other than halides to which it gave over 6 eV, HSE06 missed the measured gap, mostly an edge of absorption, by 0.65 eV on average, and was usually too narrow."}}, "run_times": {"this_property": ["HSE06 single point with band energies (36 atoms, 12 k-points, bands at 3 k-points): 30 s on 16 vCPUs (AMD EPYC).", "r²SCAN+SOC single point with band energies (36 atoms, 24 k-points, with a search for the band edges over many further k-points): 24 s on 16 vCPUs (AMD EPYC).", "Together these used 14 vCPU-minutes.", "Of these, the runs added for a study of the band edges with spin–orbit coupling (methods run: r²SCAN+SOC) used 6.4 vCPU-minutes.", "A calculation may also rest on runs that weren't added for it."]}}